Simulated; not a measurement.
{"film": "amorphous In–Ga–Zn oxide (In:Ga:Zn = 1:3:6)", "defect": "one added O", "series": "Added O atoms in amorphous In–Ga–Zn oxide (In:Ga:Zn = 1:3:6), from site to site", "method": "Plane-wave PAW DFT in our DFT code, at the one k-point (¼, ¼, ¼) and at the film's own fixed lattice. r²SCAN found the structures, with the middle of a smooth cutoff at 330 eV in the searches and then at 540 eV. HSE06, DD-PBE0 and HISS are single points at those structures, at 510 eV. DD-PBE0 has 1/ε∞ = 0.288 of exact exchange, by the film's calculated ε∞, and HISS is a double range-separated hybrid. An even number of electrons was relaxed without spin, and then tested for a lower magnetic state in r²SCAN, but in the hybrids only at a peroxide's saddles with a narrow gap. \"HSE06, relaxed\" is no single point, but has each structure converged again in HSE06. At each charge DFT relaxed starting structures about the site. Where a first round of those gave a form of the wanted sort, with an even number of electrons, a learned potential proposed more. The lowest form of that sort was taken, which needn't be the lowest in the cell. Where hops were searched, it then settled, step by step, into any lower minimum that it reaches with its charge kept, either over less than 0.2 eV or, if that minimum is no hop away, by a way no higher than its lowest hop. The film wasn't annealed about it. At −2 the added O is an oxide ion like the rest, and is taken to be the one that is left over when all O are matched to the perfect film's sites by the least movement. At 0 two O are bonded, as a peroxide. The first starts lay within about 3.5 Å of the chosen O, and were followed wherever they relaxed to. The charge −1, which has one hole within 4.2 Å of the added O, was searched from their forms. A single hole counts as trapped if two atoms have at least 0.45 of its spin in r²SCAN, by Hirshfeld's moments. r²SCAN tends to spread a hole, and to distort the film too little about it. It may find none where a hybrid would, and the hybrids' single points may bind one too weakly. That, or a missed form, would make the correlation energy U too low. So a hole was also relaxed in HSE06 directly, with the metals pushed back from one O near the defect, and the spin set there. It began from r²SCAN's lowest minimum, or from the form with no hole, and r²SCAN's starts may include its result. In \"HSE06, relaxed\", levels and comparisons between sites take the lower of the two forms, unless that hole went over 4.2 Å away. Where it's over 0.1 eV the lower, those comparisons leave out the other methods' values that involve this charge, as a film's means always do. They leave out those values in every method where HSE06's hole didn't stay at the defect, and r²SCAN's lies over 0.2 eV above one that spread or went elsewhere. A formation energy has the Fermi level at the same method's conduction edge, counts O from ½O₂ at rest, and has Kumagai and Oba's correction for a charge's images. A level (q/q′) is the Fermi level at which those charges' lowest forms tie. Unless they say otherwise, levels are counted from the same method's conduction edge in the perfect cell, with its atoms at rest, so a positive one is in the band. The valence edge is that cell's highest filled level, and a level under it means that the holes would rather be in the band. Two charges' forms may lie at different places, and what is calculated from both then includes the energy of that move. The edges are from a 2×2×2 mesh through Γ. Electrons that spread over more than a quarter of the atoms are the band's, and give no value. Atoms' charges and spins, lengths and harmonic wavenumbers are r²SCAN's, the last with all but the defect's own atoms held. A free energy adds the ideal gases, those atoms' modes and an O₂'s spin states, less the chosen O's three modes for each O of the film that those atoms include or replace, and no other change in the film's vibrations or edges. To see whether the glass itself had relaxed, each of r²SCAN's forms was undone and relaxed, which can miss a gain. A form one hop away wasn't, and may include one. It's the end of a hop that was recorded, and others may end lower. In, Ga and Zn count as bonded to O, F or N within 2.65, 2.35 and 2.5 Å, and to Cl within 0.35 more. Two anions are bonded within 2.1 Å, or 2.3 with Cl. A metal's count of O leaves out an added O₂. Its bond to O is broken or made if it passes that length by 0.15 Å on both sides. Coordinates are in Å from the middle of the defect's anions, or from the O that has most of a lone hole, as are a form's distances to the chosen site and to other forms. The film's change leaves out any atom that is added or taken out, with its bonds.", "film's_making": "The film is modelled by 8 cubic, periodic and stoichiometric cells of 154 atoms, with no surface and no hydrogen of their own. A learned potential cooled each from a melt, at 10 K/ps from 1,900 to 700 K, at no pressure. r²SCAN relaxed the cells to zero pressure, though a cube keeps a shear stress of about 1 GPa, and aged them: it put a vacancy (neutral, and +2) or a proton at each O, or a hydride beside each metal atom, relaxed, undid that and relaxed again, and kept any form that was over 0.04 eV lower with no O–O or metal–metal bond. A wider search can still find lower ones. A sputtered or ALD film isn't made so, and its structure may differ.", "known_errors": "At 30 sites of ten such defects in three compositions, r²SCAN's search was repeated with up to twice the starts and other random shakes. Of their 55 forms, 51 kept their energy within 0.05 eV. The other four differed by 0.3 to 0.5 eV (20 to 35% of r²SCAN's mean gap), two each way, so a search can miss a lower form. In cells four times as large, relaxed again in r²SCAN at the lower cutoff and with no new search, 55 formation energies moved by 0.13 eV, and 39 levels by 0.12 (root mean squares; both about 9% of that gap). Those of charged added O, of two holes and of two trapped electrons moved by up to 0.5. At the same structures, 16 r²SCAN levels differed in VASP by 0.04 eV, and 47 formation energies by 0.08 (root mean squares; 3 and 6% of that gap). From each method's conduction edge, 27 two-electron levels of added O, and of N, F or Cl in an O's place, lay on average 0.60 eV higher in r²SCAN than in the RPA with G₀W₀'s edge, and 0.42 higher in HSE06 (20 and 14% of G₀W₀'s gap). DD-PBE0's and HISS's differed from the RPA's by 2 and 4% of it (root mean squares).", "lab_check": "No energy or level of this defect in an amorphous film was compared with a measurement, so those and their trends with composition are unchecked. We found no sound measured energy of a peroxide of In, Ga or Zn. In crystals, the enthalpies of making Li₂O₂, SrO₂ and BaO₂ from their metals' oxides and O₂ were compared with measured ones, at 298 K and with r²SCAN's harmonic modes. HSE06's were too high by 0.29 eV for each added O (a root mean square; 49% of their size), which misses our bar of 0.2 eV, DD-PBE0's by 49%, HISS's by 41% and r²SCAN's by 27%. HSE06's changes between metals were off by 17% of the measured changes, within our bar of 50%. HSE06's gap of amorphous InGaZnO₄ is 21% under measured ones, and DD-PBE0's and HISS's are 8 to 9% over.", "cell": {"atoms": "In7 Ga21 Zn42 O84", "side_Å": 12.47, "film's_density_g/cm³": 5.44}, "site": "cell 4, site 70, an O that was chosen at random, apart from its cell's others", "cell's_gap_eV": {"r²SCAN": 1.55, "HSE06": 2.72, "DD-PBE0": 3.8, "HISS": 3.62, "HSE06, relaxed": 2.79}, "calculated_static_permittivity_in_the_correction": 11.7, "charges": [{"charge": "0", "starting_structures": "45", "it_is": "a peroxide ion", "bonds": ["O–O at 1.500 Å"], "its_anions": [{"atom": "O", "its_metals_(and_how_many_O_each_has)": "Zn at 1.96 Å (4 O), Zn at 1.98 Å (5 O)", "Bader_charge_e": -0.71}, {"atom": "O", "its_metals_(and_how_many_O_each_has)": "Zn at 2.01 Å (4 O), Zn at 2.07 Å (5 O)", "Bader_charge_e": -0.69}], "from_the_chosen_site_Å": 2.37, "film's_change": {"furthest_move": "Ga by 1.15 Å", "move_over_0.5_Å": "1 Ga, 1 O and 1 Zn", "bonds_broken": "2 In–O, 1 Ga–O and 2 Zn–O", "bonds_made": "1 In–O and 2 Ga–O"}, "atoms_within_3.5_Å_xyz": "O -0.12 0.32 -0.67; O 0.12 -0.32 0.67; Zn 0.28 1.45 1.62; Zn -1.83 1.22 -0.36; Zn -1.56 -1.49 0.96; Zn 1.46 0.60 -1.83; O 2.27 -1.19 -1.28; O -2.47 -1.45 -0.76; O -1.29 2.48 1.01; Ga 2.63 -1.47 0.49; O -3.03 0.19 1.19; O 1.59 -2.62 1.39; O 1.85 2.50 1.45", "its_own_atoms'_wavenumbers_cm⁻¹": [848, 538, 408, 303, 260, 172], "formation_energy_eV": {"r²SCAN": 0.67, "HSE06": 0.81, "DD-PBE0": 0.8, "HISS": 0.76, "HSE06, relaxed": 0.83}, "to_add_for_a_free_energy_eV": {"against": "0.2 bar of O₂"}}, {"charge": "−1", "starting_structures": "22", "its_anions": [{"atom": "O", "its_metals_(and_how_many_O_each_has)": "Zn at 1.94 Å (4 O), Zn at 1.95 Å (5 O), Zn at 2.01 Å (4 O), Zn at 2.27 Å (5 O)", "Bader_charge_e": -1.16, "spin": 0.22}], "atoms_with_at_least_0.1_of_the_hole's_spin": [{"atom": "O", "its_metals_(and_how_many_O_each_has)": "Zn at 1.93 Å (5 O), Zn at 1.96 Å (4 O), Zn at 1.98 Å (4 O), Zn at 2.02 Å (5 O)", "Bader_charge_e": -1.15, "spin": 0.25, "is_the_defect's_own_atom": false}, {"atom": "O", "its_metals_(and_how_many_O_each_has)": "Zn at 1.94 Å (4 O), Zn at 1.95 Å (5 O), Zn at 2.01 Å (4 O), Zn at 2.27 Å (5 O)", "Bader_charge_e": -1.16, "spin": 0.22, "from_the_first_Å": 2.48, "is_the_defect's_own_atom": true}, {"atom": "O", "its_metals_(and_how_many_O_each_has)": "Zn at 1.92 Å (4 O), Zn at 1.96 Å (4 O), Zn at 1.97 Å (4 O), Zn at 2.12 Å (5 O)", "Bader_charge_e": -1.25, "spin": 0.1, "from_the_first_Å": 2.62, "is_the_defect's_own_atom": false}], "from_the_chosen_site_Å": 2.39, "film's_change": {"furthest_move": "Zn by 1.39 Å", "move_over_0.5_Å": "2 Zn and 1 O", "bonds_broken": "3 Zn–O", "bonds_made": "1 Zn–O"}, "atoms_within_3.5_Å_xyz": "O 0.00 0.00 0.00; Zn -1.03 0.41 1.60; Zn 1.51 1.04 0.65; Zn -0.45 -0.27 -1.94; Zn 1.08 -1.95 0.47; O 0.41 -1.98 -1.44; O -2.21 -1.07 -1.09; O 2.15 -0.71 1.53; Zn -1.78 -2.18 0.54; O 0.55 2.86 0.35; O -2.27 1.70 0.87; O 2.92 0.60 -0.73; Zn -3.15 0.55 -0.47; O -0.05 0.10 3.28; O -2.35 -1.09 2.02; O 1.07 1.81 -2.60; O -0.15 -3.09 1.47", "formation_energy_eV": {"r²SCAN": -0.6, "HSE06": -0.15, "DD-PBE0": -0.57, "HISS": -0.59, "HSE06, relaxed": -0.42}, "of_which_the_images'_correction_in_r²SCAN_eV": 0.11, "the_hole_as_it_relaxed_in_HSE06_directly,_with_that_method's_lengths_and_spins": {"its_anions": [{"atom": "O", "its_metals_(and_how_many_O_each_has)": "Zn at 1.99 Å (5 O), Zn at 2.02 Å (4 O), Zn at 2.04 Å (4 O)", "spin": 0.76}], "atoms_with_at_least_0.1_of_the_hole's_spin": [{"atom": "O", "its_metals_(and_how_many_O_each_has)": "Zn at 1.99 Å (5 O), Zn at 2.02 Å (4 O), Zn at 2.04 Å (4 O)", "spin": 0.76, "is_the_defect's_own_atom": true}, {"atom": "O", "its_metals_(and_how_many_O_each_has)": "Zn at 1.96 Å (4 O), Zn at 2.00 Å (4 O), Zn at 2.00 Å (5 O), Zn at 2.01 Å (4 O)", "spin": 0.11, "from_the_first_Å": 2.56, "is_the_defect's_own_atom": false}], "from_the_chosen_site_Å": 2.67, "from_the_other_charges'_forms_Å": {"0": 3.0, "−2": 0.4}, "film's_change": {"furthest_move": "Zn by 1.36 Å", "move_over_0.5_Å": "2 Zn and 1 O", "bonds_broken": "1 In–O and 3 Zn–O", "bonds_made": "1 Zn–O"}, "formation_energy_eV": {"HSE06, relaxed": -0.42}}}, {"charge": "−2", "starting_structures": "39", "it_is": "an oxide ion", "its_anions": [{"atom": "O", "its_metals_(and_how_many_O_each_has)": "Zn at 1.91 Å (4 O), Zn at 1.92 Å (5 O), Zn at 2.01 Å (4 O), Zn at 2.21 Å (5 O)", "Bader_charge_e": -1.28}], "from_the_chosen_site_Å": 2.37, "film's_change": {"furthest_move": "Zn by 1.38 Å", "move_over_0.5_Å": "2 Zn and 1 O", "bonds_broken": "3 Zn–O", "bonds_made": "1 Ga–O and 1 Zn–O"}, "atoms_within_3.5_Å_xyz": "O 0.00 0.00 0.00; Zn -1.01 0.43 1.56; Zn 1.52 1.02 0.59; Zn -0.42 -0.32 -1.94; Zn 1.06 -1.91 0.36; O 0.42 -2.04 -1.54; O -2.21 -1.09 -1.14; O 2.20 -0.73 1.49; Zn -1.71 -2.17 0.47; O -2.28 1.71 0.83; O 0.56 2.91 0.32; O 2.95 0.60 -0.76; Zn -3.13 0.55 -0.51; O -2.32 -1.10 1.97; O -0.02 0.08 3.25; O 1.13 1.83 -2.65; O -0.11 -3.11 1.41", "its_own_atoms'_wavenumbers_cm⁻¹": [566, 492, 291], "highest_filled_Kohn–Sham_level,_where_it's_over_the_valence_edge_and_lies_at_the_defect,_from_the_conduction_edge_eV": {"r²SCAN": -0.78, "HSE06": -1.93, "DD-PBE0": -3.0, "HISS": -2.83, "HSE06, relaxed": -2.01}, "formation_energy_eV": {"r²SCAN": -1.53, "HSE06": -1.81, "DD-PBE0": -2.78, "HISS": -2.92, "HSE06, relaxed": -1.92}, "of_which_the_images'_correction_in_r²SCAN_eV": 0.47, "to_add_for_a_free_energy_eV": {"against": "0.2 bar of O₂", "100 °C": 0.39}}], "between_the_charges'_forms_in_r²SCAN_Å": {"0 and −1": 2.8, "0 and −2": 2.8, "−1 and −2": 0.1}, "levels_from_the_conduction_edge_eV": {"(0/−2)": {"r²SCAN": -1.1, "HSE06": -1.31, "DD-PBE0": -1.79, "HISS": -1.84, "HSE06, relaxed": -1.37}, "(0/−1)": {"r²SCAN": -1.27, "HSE06": -0.96, "DD-PBE0": -1.37, "HISS": -1.34, "HSE06, relaxed": -1.25}, "(−1/−2)": {"r²SCAN": -0.93, "HSE06": -1.66, "DD-PBE0": -2.21, "HISS": -2.33, "HSE06, relaxed": -1.5}}, "those_levels_over_the_valence_edge_eV": {"(0/−2)": {"r²SCAN": 0.45, "HSE06": 1.41, "DD-PBE0": 2.01, "HISS": 1.79, "HSE06, relaxed": 1.41}, "(0/−1)": {"r²SCAN": 0.28, "HSE06": 1.76, "DD-PBE0": 2.42, "HISS": 2.28, "HSE06, relaxed": 1.54}, "(−1/−2)": {"r²SCAN": 0.62, "HSE06": 1.06, "DD-PBE0": 1.59, "HISS": 1.3, "HSE06, relaxed": 1.29}}, "correlation_energy_U,_the_second_electron's_level_less_the_first's_eV": {"r²SCAN": 0.34, "HSE06": -0.7, "DD-PBE0": -0.84, "HISS": -0.98, "HSE06, relaxed": -0.26}, "stablest_of_these_charges_at_the_conduction_edge,_before_any_hop": {"r²SCAN": "−2", "HSE06": "−2", "DD-PBE0": "−2", "HISS": "−2", "HSE06, relaxed": "−2"}, "those_methods_agree_on_it": true, "notes": ["At charge −2, this is the form into which it settled while its hops were searched, 0.29 eV under the first search's lowest in r²SCAN.", "At charge 0, the film doesn't go back once the defect is undone, but in r²SCAN stays 0.27 eV over where it began."], "note_on_the_runs": "A run of rough relaxations has up to four, with the time of all and the steps of the longest.", "run_times": ["rough r²SCAN relaxations of a search, in our DFT code, 57 runs (154 to 155 atoms): 102 to 2,271 s each on 4 vCPUs (AMD EPYC, AMD EPYC 9755, Intel Xeon).", "relaxations with a learned potential, and not DFT, 2 runs (155 atoms): 7 s each on one shared H100.", "r²SCAN relaxation and single point, in our DFT code, 9 runs (154 to 155 atoms): 155 to 439 s each on 8 vCPUs (AMD EPYC, AMD EPYC 9755, Intel Xeon).", "single points in HSE06, DD-PBE0, HISS, with the search for lower states, in our DFT code, 6 runs (155 atoms): 36 to 116 s each on one H100.", "HSE06 relaxation and single point, in our DFT code, 9 runs (155 atoms): 21 to 66 s each on one H100.", "r²SCAN force constants by finite differences, in our DFT code, 4 runs (154 to 155 atoms): 227 to 379 s each on 8 vCPUs (AMD EPYC, AMD EPYC 9755).", "the molecule O₂ in each method, in our DFT code (2 atoms): 270 s on 8 vCPUs (AMD EPYC).", "rough r²SCAN relaxations of a search, in our DFT code (154 atoms): 46 s on 8 vCPUs (AMD EPYC).", "r²SCAN relaxation and single point, in our DFT code (154 atoms): 20 s on one H200.", "single points in HSE06, DD-PBE0, HISS, with the search for lower states, in our DFT code (154 atoms): 49 s on one H200.", "HSE06 relaxation and single point, in our DFT code (154 atoms): 23 s on one H200.", "single points in r²SCAN, HSE06, DD-PBE0, HISS, with the search for lower states, in our DFT code (154 atoms): 100 s on one H200.", "single points in HSE06, with the search for lower states, in our DFT code (154 atoms): 30 s on one H200."]}